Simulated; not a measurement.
{"formula": "Ba3(BO3)As", "space_group": "P6_3/mmc", "property": "point defect", "of": {"defect": "O vacancy"}, "method": {"name": "r²SCAN supercell at one k-point, searched from several starting structures in PBEsol, corrected for its size, and set against HSE06's band edges", "program": "VASP 6.6.1, with our DFT code for the band edges and the permittivity, and pydefect 0.10.1 for the correction", "known_error": "Seven anion vacancies' levels were 0.6 eV from measured ones on average; formation energies were 0.5 eV off for Schottky and Frenkel pairs, nearly all in halides, and a like calculation of neutral oxygen vacancies was 0.8 eV off."}, "notes": ["Charges from +2 to 0 were calculated, in a supercell of 48 atoms whose images lie 9.6 Å apart. There, at one mean-value k-point, away from Γ, VASP relaxed five defect structures with PBEsol, and then, with r²SCAN, the best at each charge that the defect held. A relaxation stops, often at its first step in the second functional, once it is predicted to gain under 4 meV more in the first or 8 meV in the second, and that gain is counted. One that runs out of steps may have up to 50 meV left. The size correction (after Kumagai and Oba) uses a static permittivity of 13.6 to 15.2 by axis.", "O₂ is taken as no richer than at 1000 K and 1 bar, and all else is at 0 K.", "The remaining notes are on the crystal's structure and ground state.", "The gap in r²SCAN is typically 20 to 30% too narrow, by our tests."], "caution": "Some of these results are doubtful; see the notes after them.", "structure": {"cell": {"a": 5.534, "c": 13.914}, "sites": [["Ba", "2b", 0, 0, 0.25], ["Ba", "4f", "1/3", "2/3", 0.6021], ["B", "2c", "1/3", "2/3", 0.25], ["As", "2a", 0, 0, 0], ["O", "6h", 0.4782, 0.9564, 0.25]], "relaxed_in": "r²SCAN", "starting_structure": "a measured one from the Crystallography Open Database"}, "values": {"host_band_gap_eV": 2.29, "stable_charges": [2, 1, 0], "further_charges_may_be_stable": true, "transition_levels": [{"charges": "+2/+1", "above_valence_band_eV": 0.14, "below_conduction_band_eV": 2.15}, {"charges": "+1/0", "above_valence_band_eV": 0.83, "below_conduction_band_eV": 1.46}], "formation_energy_with_fermi_level_at_valence_band_top_eV": {"+2": 0.19, "+1": 0.34, "0": 1.17}, "formation_energy_with_fermi_level_in_mid_gap_eV": 1.17, "growth_for_these_energies": {"favours_the_defect": "most", "chemical_potentials_from_elements_at_0_K_eV": {"O": -5.37}, "in_equilibrium_with": ["solid BaB₆ from the Materials Project", "solid BaO from the Materials Project", "solid Ba₄As₂O from the Materials Project"]}, "opposite_growth": {"chemical_potentials_from_elements_at_0_K_eV": {"O": -3.48}, "in_equilibrium_with": ["solid Ba₃(BO₃)₂ from our own calculations", "solid Ba₃As₂O (structure by analogy)"], "adds_to_formation_energy_eV": 1.89}, "unpaired_electrons": {"+2": 0, "+1": 1, "0": 0}, "capture_of_a_carrier": {"charge_before": 1, "captures": "electron", "zero_phonon_line_eV": 1.46, "relaxation_energy_eV": 0.74, "mean_phonon_energy_meV": 69, "huang_rhys_factor": 10.7, "classical_barrier_to_nonradiative_capture_eV": 0.17, "emission_peak_if_radiative_eV": 0.72, "emission_width_at_300_K_eV": 0.57}}, "ground_state": {"method": "r²SCAN", "program": "our DFT code", "energy_above_hull_meV_per_atom": 0, "magnetic_order": "none"}, "notes_on_the_results": {"notes": ["Aligned by the mean electrostatic potential, HSE06's valence-band top lies 0.30 eV below r²SCAN's, and its conduction-band bottom 0.20 eV above r²SCAN's, whose gap is 1.80 eV with the supercell's settings. Unless it is said below, a deep level stays put while those edges move, so its depth changes by that edge's shift.", "At a charge of +2, its nearest B (at first 1.39 Å away) moves about 0.45 Å outwards. At a charge of +1, with one unpaired electron and 77% of the atoms' spin on one B and two O, its nearest B (at first 1.39 Å away) moves about 0.15 Å outwards. At a charge of 0, its nearest B (at first 1.39 Å away) moves about 0.05 Å inwards.", "At a charge of +1 the defect can capture an electron from the conduction-band bottom, which frees 1.46 eV. The atoms then move, by 2.8 amu^½ Å in mass-weighted distance, and give 0.74 eV to phonons, so the emission peaks at 0.72 eV. Of that relaxation, 0.23 eV is the correction for the cell's size, mostly for the ions' polarisation beyond it. The motion and its forces are only those within the cell. By the forces that set off that motion, the phonons' mean energy is 69 meV, and so the Huang–Rhys factor is 11. That makes the band 0.53 eV wide at half its height in the cold, and 0.57 eV at 300 K. The two states' parabolas cross 0.17 eV up, which is the classical barrier to capture without light. Any error in HSE06's gap passes into these energies. Stiff modes rule the phonons' mean energy, so the Huang–Rhys factor is a lower bound. In our tests in GaN, this method's emission peaks were 0.15 to 0.9 eV too low.", "No run was made at a negative charge, since the search stops where PBEsol shows no level of the defect's own for more electrons, so such a state isn't ruled out. That near the valence-band top, and at so high a charge, (+2/+1) may not lie in the gap at all, given the error of the correction for the cell's size.", "The level (+2/+1) lies inside r²SCAN's own valence band, and would leave the gap if it moved with that edge to HSE06's."]}, "run_times": {"this_property": ["Our DFT code, r²SCAN single point (16 atoms, 32 k-points): 8 s on 4 vCPUs (AMD EPYC).", "Our DFT code, HSE06 single point with band energies (16 atoms, 32 k-points, bands at 1 k-point): 52 s on 16 vCPUs (AMD EPYC).", "Our DFT code, r²SCAN single point with band energies (16 atoms, 81 k-points, bands at 4 k-points): 14 s on 4 vCPUs (AMD EPYC).", "Our DFT code, r²SCAN DFPT Γ-point phonons, permittivity and Born charges with their ground state (16 atoms, 50 k-points, further k-points of its own for the field's response): 59 s on 16 vCPUs (AMD EPYC).", "pydefect, finite-size charge corrections, 7 runs: 2 s each on 4 vCPUs, summing to 14 s.", "Its runs, timed or not, include those on the perfect crystal, and any on an element, but not those behind its hull of competing phases."]}}